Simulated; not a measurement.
{"formula": "Tm2CuB4O10", "space_group": "P2_1/c", "property": "magnetic ordering temperature, exchange couplings and magnons", "method": {"name": "r²SCAN+U (U = 3 eV on Cu) fit to collinear orders' energies, with a classical Monte Carlo", "program": "Our DFT code and UppASD 6.0.2", "known_error": "Our tests had too few crystals with such spins to give its error."}, "notes": ["These values belong to the calculated collinear order, which may well not be the real one, and another order would have others.", "The couplings are from the energies of collinear orders, with the relaxed crystal held. 13 runs were made, in cells of up to 68 atoms. The k-meshes have 16 to 36 points.", "Without a U, this fit gave KCuF₃ five times its measured temperature, so with spins on Cu its temperatures may be far too high.", "The model leaves out anisotropy, which can hold a collinear order against a small gain.", "The Curie–Weiss temperature is much rougher than an ordering temperature, and can have the wrong sign where couplings compete.", "A coupling's neighbours are the number of such pairs that an atom of its first site has, on average.", "With the same couplings, quantum spins S would have mean-field and Curie–Weiss temperatures (S + 1)/S times as large as these classical ones.", "With a U the couplings and magnons may still be too strong. Classical spins order too low, which can hide that in the temperature.", "The remaining notes are on the crystal's structure and ground state.", "Tm is calculated as trivalent, with its 4f electrons held in the core, so their moment and levels are left out. Its PAW file is pslibrary's, regenerated with an added f projector that was set by agreement with VASP.", "Tm's empty 4f level may really lie below the conduction band, and narrow the gap.", "In our tests on ten oxides and oxychlorides of divalent Cu, the gap in r²SCAN with a U missed measured ones by 0.4 eV on average, and was from 1.0 too narrow to 0.4 too wide.", "r²SCAN+U can choose the wrong magnetic order, or give one to a crystal that really has none."], "caution": "Some of these results are doubtful; see the notes after them.", "structure": {"cell": {"a": 4.52, "b": 7.174, "c": 9.261, "beta": 90.25}, "sites": [["Tm", "4e", 0.0021, 0.1027, 0.665], ["Cu", "2a", 0, 0, 0], ["B", "4e", 0.4639, 0.731, 0.0803], ["B", "4e", 0.469, 0.0973, 0.163], ["O", "4e", 0.2144, 0.5903, 0.3338], ["O", "4e", 0.2321, 0.6088, 0.0404], ["O", "4e", 0.3218, 0.59, 0.6393], ["O", "4e", 0.336, 0.1644, 0.3012], ["O", "4e", 0.3519, 0.2205, 0.0473]], "relaxed_in": "r²SCAN+U (U = 3 eV on Cu)", "starting_structure": "a measured one from the Crystallography Open Database"}, "values": {"curie_temperature_without_4f_moments_K": null, "mean_field_temperature_without_4f_moments_K": null, "curie_weiss_temperature_without_4f_moments_K": 0.82, "model_keeps_the_order": false, "magnon_bandwidth_meV": null, "mean_spins_with_what_they_induce_μB": {"Cu": 1.0}, "chief_couplings": [{"pair": "Cu–Cu", "distance_Å": 4.52, "neighbours": 2, "J_meV": 0.11}, {"pair": "Cu–Cu", "distance_Å": 5.86, "neighbours": 4, "J_meV": 0.0}, {"pair": "Cu–Cu", "distance_Å": 7.39, "neighbours": 4, "J_meV": 0.0}, {"pair": "Cu–Cu", "distance_Å": 8.48, "neighbours": 2, "J_meV": 0.0}]}, "ground_state": {"method": "r²SCAN+U", "program": "our DFT code", "energy_above_hull_meV_per_atom": 0, "magnetic_order_without_4f_moments": "ferromagnetic", "kind_of_order_is_decided_in_this_method": false}, "notes_on_the_results": {"notes": ["They are fitted to E = −Σ J e·e over pairs of unit vectors, so a positive J favours parallel spins. There are 5 couplings, out to 8.5 Å, which take in those of longer bonds. Of the couplings, 1 is too small to tell from none, and taken as none. The fit has no separate term for one bond within that reach. The fit misses the energies by 0.00 meV per spin, where those energies span 0.23 meV per spin. The 4f spins of Tm are left out, since those electrons are held in the core. So these results are for the other spins alone. In the real crystal the 4f spins couple to those, which can change the order, its temperature and its magnons, most where the other spins' own couplings are weak.", "All of one atom's couplings add up to: Cu +0.21 meV.", "Cooled in UppASD, the model ends in another collinear order, 0.01 meV per spin below this order. That gain is 11.1% of the cooled state's energy. In that state the Cu–Cu pairs at 5.86 Å that are parallel in this order have a mean cosine of −1.00, and the Cu–Cu pairs at 7.39 Å that are parallel in this order have a mean cosine of −1.00.", "In a classical Monte Carlo (UppASD) the cooled state orders at 0.27 K, against 0.92 K in mean field. Since that state isn't the collinear order that was calculated, neither of its temperatures is given as a value. Its couplings of over a twentieth of the strongest join the spins only into chains. The Monte Carlo's figure then rests on what little holds the order together, and on the shape of the sample that was simulated, so it isn't given as a value. Whether and where the real crystal orders would also depend on quantum fluctuations and on the anisotropy, which is left out.", "The remaining notes are on the crystal's structure and ground state.", "The magnetic order is undecided, since the lowest states are too close to rank with confidence."]}, "run_times": {"this_property": ["Our DFT code, r²SCAN+U single point, 13 runs (spin-polarised): from 14 s (34 atoms, 36 k-points) to 53 s (68 atoms, 24 k-points) on 16 vCPUs (AMD EPYC), summing to 6.9 min.", "UppASD, classical Heisenberg Monte Carlo temperature scan with the model's ground state (2 spins and 12 couplings per cell, supercells of some thousands of spins): 32 s on 16 vCPUs (Intel Xeon).", "Together these used 2.0 vCPU-hours."]}}